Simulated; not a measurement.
{"formula": "Cr3AlC", "space_group": "Pm-3m", "property": "magnetic moments under pressure", "method": {"name": "r²SCAN, from cells of slightly less and more volume with the shape and atoms relaxed, at 0 K", "program": "dft", "known_error": "In our tests of r²SCAN on three strongly magnetic metals, the net moment's fall with pressure was within 12% of the measured one in two of them, but three times too small in YFe₂, and in 29 crystals whose d ln m/d ln V was 1 or more, another meta-GGA found no magnetic order in half, and typically differed by a factor of two in the rest."}, "notes": ["r²SCAN can give V, Cr or Mn moments that are too large, or that the real metal lacks, and may then make it far too soft. In one test, on ten metals in which a third or more of the atoms were of those elements and had at least 1 μB, three bulk moduli were 24 to 43% below the measured ones, and the rest within 18%.", "The remaining notes are on the crystal's structure and ground state.", "r²SCAN puts the magnetic metals Cr, Fe and Co too low in energy beside many of their compounds, so one that has been made can seem unstable, most of all where that element is among its competing phases.", "r²SCAN can give a metal moments that are too large, or that the real one lacks, and can choose the wrong order."], "structure": {"cell": {"a": 3.945}, "sites": [["Cr", "3c", 0, 0.5, 0.5], ["Al", "1a", 0, 0, 0], ["C", "1b", 0.5, 0.5, 0.5]], "relaxed_in": "r²SCAN", "starting_structure": "a calculated one from the Alexandria database"}, "values": {"log_moment_slope_with_log_volume": 1.27, "hydrostatic_bulk_modulus_GPa": 156}, "ground_state": {"method": "r²SCAN", "program": "dft", "energy_above_hull_meV_per_atom": 83, "magnetic_order": "ferromagnetic"}, "notes_on_the_results": {"notes": ["With 2% less and more volume (steps of 0.02 in ln V), and the shape and atoms relaxed, in the same magnetic order, the pressure changes by +3.32 and −2.90 GPa, which is a bulk modulus of 156 GPa.", "The integral of the spin density's size, which is 1.59 μB per atom, changes by −2.37% when squeezed and by +2.69% when stretched, so d ln m/d ln V is 1.27. The net moment changes by −0.128 and +0.149 μB per formula unit."]}, "run_times": {"this_property": ["r²SCAN relaxation in a fixed cell, 3 runs (5 atoms, 1,458 k-points, spin-polarised, 1 step): 11 to 13 s each on 4 vCPUs (AMD EPYC), summing to 36 s."]}}